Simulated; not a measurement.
{"formula": "AgGaSe2", "space_group": "I-42d", "property": "the electronic and static permittivities, Born charges and optical vibrations at Γ", "method": {"name": "the dielectric response, starting from the crystal as relaxed in HSE06", "program": "our DFT code", "run_in": "HSE06", "as_run": ["Our DFT code calculated the response to a field and the vibrations at Γ by perturbation theory in HSE06, for the relaxed crystal. The force constants come from a coarser k-mesh than usual, and are corrected by the change that r²SCAN shows between the two."], "by_quantity": ["birefringence: HSE06, of the electrons alone, at long wavelengths; in size", "refractive index: HSE06, of the electrons alone, at long wavelengths"], "in_general": "Perturbation theory gives the electronic permittivity and, except in most magnets, the Born charges. Where it can't take the ground state's functional, another stands in. Harmonic vibrations give the ions' part. Against measurements, r²SCAN's electronic permittivity was typically 5% off (HSE06's 2%), at worst 31% high or 66% low, and the top frequency 3%. Across 120 crystals, r²SCAN's static permittivity was typically 4% off below 20, and 21% above. Our DFT code gives the electrons' response and force constants. A repeat uses VASP. Our own scripts take slopes where runs give only forces or Berry phases, impose symmetry and sum rules, find the modes, and apply Gonze and Lee's formulas."}, "notes": ["Our DFT code calculated the response to a field and the vibrations at Γ by perturbation theory in HSE06, for the relaxed crystal. The force constants come from a coarser k-mesh than usual, and are corrected by the change that r²SCAN shows between the two."], "values": {"electronic_permittivity": 6.91, "static_permittivity": 9.7, "refractive_index": 2.629, "birefringence": 0.023, "lowest_optical_vibration_at_Γ_in_cm⁻¹": 31, "highest_vibration_at_Γ_without_the_longitudinal_shift_in_cm⁻¹": 242, "highest_vibration_at_Γ_with_the_longitudinal_shift_in_cm⁻¹": 268}, "structure": {"cell": {"a": 6.029, "c": 11.059}, "sites": [["Ag", "4a", 0, 0, 0], ["Ga", "4b", 0, 0, 0.5], ["Se", "8d", 0.2836, 0.25, 0.125]], "relaxed_in": "HSE06", "starting_structure": "a measured one from the Crystallography Open Database"}, "notes_on_the_results": {"notes": ["Electronic permittivity ε∞, with the ions held: 6.95 in the plane of a and b and 6.83 along c, with a mean of 6.91. Well below the gap and above the vibrations, the mean gives a refractive index of 2.629, and the birefringence is 0.023, with the lower index for a field along c.", "Born charges in e, as means over directions: Ag +1.19 (principal values +0.98, +1.29 and +1.29), Ga +2.74, Se −1.96 (principal values −2.76, −1.76 and −1.37).", "Static permittivity, with the ions free and the cell held: 9.65 in the plane of a and b and 9.73 along c, with a mean of 9.68. Of the 2.76 that the ions add to the mean, 1.07 comes from the vibration at 240 cm⁻¹ (kinetic energy 55% Ga and 45% Se), 0.48 from that at 146 cm⁻¹ (73% Se and 17% Ag) and 0.48 from that at 240 cm⁻¹ (59% Se and 41% Ga). The lowest vibration that adds 0.1 or more is at 82 cm⁻¹ (40% Ag, 33% Ga and 27% Se), and adds 0.12. The polar vibrations' mean frequency, weighted by what each adds and taken over inverse squares, is 167 cm⁻¹. That leaves out those under 82 cm⁻¹, which together add only 0.04.", "Optical vibrations at Γ, without the longitudinal shift, in cm⁻¹: 31* (×2), 56, 57*, 82* (×2), 129* (×2), 146*, 149, 150* (×2), 154, 172, 206, 235, 240* (×2), 240*, 242* (×2). Those marked * are infrared-active. The lowest one's kinetic energy is 67% Ag and 29% Se, and the highest one's 54% Ga and 46% Se. With the field that a long polar wave brings, the highest frequency in any direction is 268 cm⁻¹."]}, "run_times": {"this_calculation": ["Our DFT code, HSE06 DFPT Γ-point phonons with their ground state (8 atoms, 32 k-points): 8.6 min on 16 vCPUs (Intel Xeon).", "Our DFT code, r²SCAN DFPT Γ-point phonons with their ground state (8 atoms, 32 k-points): 3.8 min on 4 vCPUs (Intel Xeon).", "Our DFT code, r²SCAN DFPT Γ-point phonons with their ground state (8 atoms, 5×5×5 k-mesh): 96 s on 16 vCPUs (AMD EPYC).", "Our DFT code, HSE06 single point (8 atoms, 36 k-points): 73 s on 16 vCPUs (AMD EPYC).", "Our DFT code, HSE06 DFPT permittivity and Born charges with their ground state (8 atoms, 36 k-points): 8.8 min on 16 vCPUs (AMD EPYC).", "Our DFT code, HSE06 DFPT permittivity and Born charges with their ground state (8 atoms, 6×6×6 k-mesh, 10×10×10 k-mesh for the field's response in a reduced basis, 2×2×2 k-mesh for the exact exchange in that response): 4.6 h on 32 vCPUs (AMD EPYC).", "Our DFT code, r²SCAN DFPT permittivity and Born charges with their ground state (8 atoms, 36 k-points): 80 s on 4 vCPUs (AMD EPYC).", "Our DFT code, r²SCAN DFPT permittivity and Born charges with their ground state (8 atoms, 5×5×5 k-mesh, 10×10×10 k-mesh for the field's response in a reduced basis): 4.2 min on 16 vCPUs (AMD EPYC).", "Together these used 154 vCPU-hours."]}}